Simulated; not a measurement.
{"title": "Selective deposition: a molecule's loss from a full layer of PhSH [benzenethiol] on bare W(110), by H₂O [water]", "notation": "A star marks what is bound to the surface. Where an atom or a bond is called the face's, it may be the layer's.", "scope": "Only a few sorts of loss were searched, and “the by-product” is whatever leaves the layer. The co-reactant has to react within the layer. Any that splits elsewhere on the metal and diffuses in is left out. No other isomer of what leaves was searched.", "series": [{"series": "Selective deposition: a molecule's loss from a layer of PhSH [benzenethiol] on each surface, by H₂O [water]", "what_changes": "the surface"}, {"series": "Selective deposition: a molecule's loss from a layer of each inhibitor on bare W(110), by H₂O [water]", "what_changes": "the inhibitor"}, {"series": "Selective deposition: a molecule's loss from a layer of PhSH [benzenethiol] on bare W(110), by each co-reactant", "what_changes": "the co-reactant"}], "method": {"slab": "The slab was cut from the bulk crystal, with 4 atomic layers. The lowest 2 are held at the bulk's places. Its pattern was then repeated in a wider cell. It carries a layer of C₆H₅S from PhSH, held by C–W and S–W bonds (PhSH → C₆H₅S* + ½ H₂), with 3 in the cell, or 2.0 per nm². Learned potentials proposed that packing, and it's full by our own criterion. For each sort of loss up to three molecules were tried, from the half that the potential finds better held (or the nearest pairs, for a disulfide), and the easiest is given. A weaker one may go sooner, and the last ones later. For this record DFT relaxed all but the 42 held atoms of the slab's 120 (W₈₄C₁₈H₁₅S₃), in a periodic cell of 12.94 by 12.94 Å at 118° (1.48 nm²) that is 25 Å high.", "dft": "Plane-wave PAW DFT, with a cutoff of 540 eV (around which the plane waves fade out), a 2×2 mesh of k-points shifted from Γ by 0.5 and 0.5 of a step, Gaussian smearing of 0.2 eV and a dipole correction. Each gas is one molecule in a box, at the same cutoff. Structures were converged on r²SCAN+rVV10's own forces, to 0.03 eV/Å unless a doubt says otherwise, by our optimiser, in which a learned potential only chooses the next point. Each energy is then a single point with a search for lower electronic states, magnetic ones included. The values in optB88-vdW, rev-vdW-DF2 and RPBE are such single points on r²SCAN+rVV10's structures, and not those methods' own minima or saddles. RPBE has no dispersion term, so can put a state that dispersion binds, as it does a large adsorbed molecule, far too high.", "search_for_poses": "The bound state is the lowest unreacted one that the searches for reactions met, so only places near the reacting sites were tried.", "search_for_reactions": "The sorts of reaction were chosen by rule, from the molecule's groups and the face's sites. Each was searched with the potential PET-MAD (PET-MAD-S 1.6, learned from r²SCAN without spin), with D3(BJ) added, from many docked starts at a few sites of each kind, by climbing from half-made bonds and by driving them. DFT followed the likeliest paths of the likeliest sorts, going by their tops and by how firmly their products are held. A product is its own path's, and a lower one may lie at another site. A saddle has a negative curvature in DFT, and was followed down on both sides. No barrier was searched for between the gas, the bound state and a path's own start. A lower path, or another reaction altogether, may exist.", "warnings": "The optimiser's points go through the program's interface for dynamics, which can warn of a trajectory's energy whenever the search jumps to an unrelated structure. A real change of electronic state at a given structure shows against its single point, and is then listed as a doubt.", "states": "All of these are r²SCAN+rVV10's, unless a key names another method. An atom's number is its place in the cell, and a bonded neighbour is any atom within about 1.3 times the sum of the covalent radii, which at a saddle can be a mere contact. Energies count from the surface before the step, with any arriving gas far away. An imaginary wavenumber is from DFT's curvature along a direction that the optimiser's model gave, so its size is a lower limit. Where a molecule has no bound empty level, its LUMO is a state of its box. The dipole is the whole cell's, and is positive where its positive end is on top. Lists of vibrations hold the other atoms still, and so can give a smaller imaginary one. Positions are those of the molecule and the atoms that hold it, with the vacuum along +z."}, "known_errors": ["This method's transition states missed our check against measurements: r²SCAN+rVV10 put 18 of 19, mostly of small molecules on silicon and metals, lower against the gas than experiments do, and was off by 0.38 eV on average (76% of their mean size, or 3.7 decades in a rate at 250 °C), and rev-vdW-DF2 by 0.30 eV (59%). A second check judged r²SCAN+rVV10's mean errors by pass marks that we fixed beforehand. Its measurements are mostly of small molecules, and its desorptions mostly of weakly bound ones, near 200 K. The 55 free-energy barriers to desorption from metals were 22% off, mostly too high, which passes, but is no better than guessing one value for all (rev-vdW-DF2 was 30% off, mostly too low, and misses). Without Au and Ag r²SCAN+rVV10's error is 32%, which would miss. The 31 on bare oxides and graphite were 18% off, which passes (rev-vdW-DF2 was 29% off, and misses). The 20 prefactors of desorption were 1.5 decades off, mostly too high, which only just passes, but is no better than guessing one value for all. The 16 free-energy barriers to a first reaction on metals were 26% off, mostly too low, which misses (rev-vdW-DF2 was 26% off, mostly too low, and misses). The 14 free-energy barriers to a layer's decomposition on metals were 51% off, mostly too high, which misses, and is no better than guessing one value for all (rev-vdW-DF2 was 50% off, and misses). The worst was four times too high, in a perfect layer that left its fragments no free site, and 3 more layers gave no value. The 10 chances that a precursor reacts at a collision were 4.2 decades off, too high in 8, which misses, and is no better than guessing one value for all (rev-vdW-DF2 was 4.0 decades off, too high in 8, and misses). About half of those references are our estimates from the dose that saturates a face, whereas the calculation is for its best site. The 12 chances that H₂ or CH₄ reacts at a collision with a metal were 1.6 decades off, too high in 12, which passes (rev-vdW-DF2 was 1.0 decades off, too high in 10, and passes). The 43 full layers' densities were 27% off, which misses. On metals the outcome was right for 42 of 43 molecules that react on heating, and 18 of 27 that leave whole, which misses. Another 5 of its slowest cases hadn't ended. No rate was checked for a precursor of Mo, Ru or Hf, on a native oxide, or for any precursor on a layer.", "Outside the rates, energies are electronic ones, extrapolated to no smearing, with no zero-point, thermal or entropy terms and no spin–orbit coupling. They hold for this slab and coverage, and the slab's size wasn't varied for this case.", "The layer is one small, perfect patch, and its neighbours' rearranging adds noise to every energy. A molecule beside a gap, a step or an earlier loss may go much sooner. One that has made further bonds to the face or to its neighbours, which this layer leaves out, may go much later.", "These are calculated steps on ideal slabs, and no forecast of whether or where a film grows, even where the methods agree. A rule that we built on such steps called 22 of 50 published cases of selective deposition rightly (44%), where always saying “no selectivity” gets 25."], "doubts": ["Some of these results are doubtful; see the notes after them."], "binding": {"value": {"quantity": "adsorption energy, which is negative where it binds. With its sign turned it's the barrier to desorption, if none lies in the way of adsorption", "eV": {"r²SCAN+rVV10": -0.35, "optB88-vdW": -0.3, "rev-vdW-DF2": -0.27, "RPBE": 0.09}, "agreement": "The slab's 3 methods with dispersion agree on the sign, and span 0.08 eV, or 23% of r²SCAN+rVV10's value. RPBE, without dispersion, has the opposite sign to r²SCAN+rVV10."}, "held_by": "no bond or hydrogen bond, going by distances", "shortest_distances_Å": {"its O to the face's H": 2.29}, "states": {"the surface alone": {"bonded_neighbours_Å": {"H94": "C89 1.11", "H108": "C103 1.10"}, "bader_charges_e": {"H94": 0.0, "H108": 0.02}, "work_function_eV": 3.53, "dipole_e_Å": 1.25}, "the free molecule": {"bonded_neighbours_Å": {"O121": "H122 0.96, H123 0.96"}, "bader_charges_e": {"O121": -1.13}, "homo_lumo_gap_eV": {"r²SCAN+rVV10": 7.22}}, "the bound molecule": {"bonded_neighbours_Å": {"H94": "C89 1.10", "H108": "C103 1.09", "O121": "H123 0.96, H122 0.97"}, "bader_charges_e": {"H94": 0.03, "H108": 0.06, "O121": -1.17, "sum over the atoms from the gas": -0.04}, "work_function_eV": 3.55, "dipole_e_Å": 1.24}}, "vibrations": {"method": "r²SCAN+rVV10, harmonic, with imaginary wavenumbers written as negative", "moving_atoms": "H2O", "zero_point_energy_less_the_reactants_eV": 0.05, "wavenumbers_per_cm": [3832, 3555, 1602, 585, 208, 187, 131, 92, 54]}, "positions_Å": "C89 -9.04 6.36 14.61; H94 -8.50 7.27 14.91; C103 -3.76 8.61 14.78; H108 -4.79 8.63 15.12; O121 -6.62 7.77 16.20; H122 -6.44 7.38 15.32; H123 -6.09 7.24 16.81"}, "reactions": [{"sort": "the group's replacement by the co-reactant", "equation": "C₆H₅S* + H₂O → PhSH + OH*", "reacting_bonds": {"where_the_path's_search_began": "at a W atom bonded to one S and ten W, for the second molecule that was tried", "bonds_to_form": ["H122–S97"], "bonds_to_break": ["O121–H122"], "pairs_that_the_search_drew_together": ["O121–W74"], "bonds_free_to_break_or_stay": ["S97–W74", "S97–W77", "S97–W78", "C98–W78", "C99–W66", "C99–W78", "C100–W66", "C101–W66", "C101–W67", "C101–W83", "C102–W83", "C103–W78", "C103–W83"]}, "outcome": "One saddle was found on the path. The product has a lower form, which a learned potential found and DFT relaxed, and the way to it wasn't calculated.", "values": [{"quantity": "barrier, from the bound molecule to the highest saddle", "eV": {"r²SCAN+rVV10": 1.05, "optB88-vdW": 0.92, "rev-vdW-DF2": 0.96, "RPBE": 1.3}, "agreement": "The slab's 3 methods with dispersion span 0.13 eV, or 12% of r²SCAN+rVV10's value."}, {"quantity": "energy of the highest saddle, from the reactants apart", "eV": {"r²SCAN+rVV10": 0.71, "optB88-vdW": 0.61, "rev-vdW-DF2": 0.69, "RPBE": 1.39}, "agreement": "The slab's 3 methods with dispersion agree on the sign, and span 0.10 eV, or 14% of r²SCAN+rVV10's value. RPBE, without dispersion, has the same sign as r²SCAN+rVV10."}, {"quantity": "reaction energy with all the products on the surface, from the reactants apart", "eV": {"r²SCAN+rVV10": 0.48, "optB88-vdW": 0.39, "rev-vdW-DF2": 0.49, "RPBE": 1.18}, "agreement": "The slab's 3 methods with dispersion agree on the sign, and span 0.10 eV, or 21% of r²SCAN+rVV10's value. RPBE, without dispersion, has the same sign as r²SCAN+rVV10."}, {"quantity": "reaction energy with the by-product in the gas, from the reactants apart", "eV": {"r²SCAN+rVV10": 3.61, "optB88-vdW": 2.93, "rev-vdW-DF2": 3.3, "RPBE": 1.78}, "agreement": "The slab's 3 methods with dispersion agree on the sign, and span 0.68 eV, or 19% of r²SCAN+rVV10's value. RPBE, without dispersion, has the same sign as r²SCAN+rVV10."}, {"quantity": "the same, with the product in its settled form", "eV": {"r²SCAN+rVV10": 3.45, "optB88-vdW": 2.73, "rev-vdW-DF2": 3.1, "RPBE": 1.47}, "agreement": "The slab's 3 methods with dispersion agree on the sign, and span 0.72 eV, or 21% of r²SCAN+rVV10's value. RPBE, without dispersion, has the same sign as r²SCAN+rVV10."}, {"quantity": "desorption energy of the by-product, which includes the surface's relaxation afterwards, with no barrier searched for", "eV": {"r²SCAN+rVV10": 3.13, "optB88-vdW": 2.54, "rev-vdW-DF2": 2.81, "RPBE": 0.6}, "agreement": "The slab's 3 methods with dispersion agree on the sign, and span 0.59 eV, or 19% of r²SCAN+rVV10's value. RPBE, without dispersion, has the same sign as r²SCAN+rVV10."}], "states": [{"state": "the path's start", "is": "a minimum", "energy_eV": -0.35, "lengths_Å": {"H122–S97": 3.01, "O121–H122": 0.97, "O121–W74": 4.09, "S97–W74": 2.49, "S97–W77": 2.56, "S97–W78": 2.49, "C98–W78": 2.17, "C99–W66": 2.55, "C99–W78": 2.59, "C100–W66": 2.21, "C101–W66": 2.62, "C101–W67": 2.45, "C101–W83": 2.59, "C102–W83": 2.2, "C103–W78": 2.67, "C103–W83": 2.47}, "bonded_neighbours_Å": {"W66": "C100 2.21, C99 2.55, C101 2.62, 10 W at 2.70 to 3.22", "W67": "C101 2.45, 10 W at 2.66 to 3.20", "W74": "S97 2.49, 10 W at 2.68 to 3.15", "W77": "S109 2.52, S97 2.56, 10 W at 2.75 to 3.19", "W78": "C98 2.17, C99 2.59, C103 2.67, S97 2.49, 10 W at 2.71 to 3.18", "W83": "C102 2.20, C103 2.47, C101 2.59, 10 W at 2.67 to 3.22", "S97": "C98 1.83, W78 2.49, W74 2.49, W77 2.56", "C98": "C99 1.44, C103 1.45, S97 1.83, W78 2.17", "C99": "H104 1.09, C100 1.44, C98 1.44, W66 2.55, W78 2.59", "C100": "H105 1.08, C99 1.44, C101 1.47, W66 2.21", "C101": "H106 1.11, C102 1.47, C100 1.47, W67 2.45, W83 2.59, W66 2.62", "C102": "H107 1.08, C103 1.44, C101 1.47, W83 2.20", "C103": "H108 1.09, C102 1.44, C98 1.45, W83 2.47, W78 2.67", "O121": "H123 0.96, H122 0.97", "H122": "O121 0.97"}, "bader_charges_e": {"W66": 0.35, "W67": 0.15, "W74": 0.15, "W77": 0.31, "W78": 0.36, "W83": 0.32, "S97": -0.51, "C98": -0.34, "C99": -0.17, "C100": -0.21, "C101": -0.3, "C102": -0.21, "C103": -0.21, "O121": -1.17, "H122": 0.56, "sum over the atoms from the gas": -0.04}, "work_function_eV": 3.55, "dipole_e_Å": 1.24}, {"state": "the saddle", "is": "a saddle", "energy_eV": 0.71, "lengths_Å": {"H122–S97": 1.53, "O121–H122": 1.37, "O121–W74": 3.14, "S97–W74": 2.62, "S97–W77": 3.52, "S97–W78": 2.74, "C98–W78": 2.24, "C99–W66": 2.65, "C99–W78": 2.54, "C100–W66": 2.21, "C101–W66": 2.59, "C101–W67": 2.39, "C101–W83": 2.72, "C102–W83": 2.3, "C103–W78": 3.1, "C103–W83": 2.4}, "angles_deg": {"O121–H122–S97": 157, "W74–S97–H122": 80, "W77–S97–H122": 137, "W78–S97–H122": 106}, "imaginary_wavenumber_per_cm": 732, "bonded_neighbours_Å": {"W66": "C100 2.21, C101 2.59, C99 2.65, 10 W at 2.72 to 3.25", "W67": "C101 2.39, 10 W at 2.65 to 3.17", "W74": "S97 2.62, 10 W at 2.62 to 3.23", "W77": "S109 2.48, 10 W at 2.65 to 3.14", "W78": "C98 2.24, C99 2.54, 10 W at 2.70 to 3.25, S97 2.74", "W83": "C102 2.30, C103 2.40, 10 W at 2.66 to 3.25", "S97": "H122 1.53, C98 1.81, W74 2.62, W78 2.74", "C98": "C99 1.44, C103 1.45, S97 1.81, W78 2.24", "C99": "H104 1.08, C98 1.44, C100 1.44, W78 2.54, W66 2.65", "C100": "H105 1.08, C99 1.44, C101 1.47, W66 2.21", "C101": "H106 1.11, C102 1.46, C100 1.47, W67 2.39, W66 2.59", "C102": "H107 1.08, C103 1.41, C101 1.46, W83 2.30", "C103": "H108 1.08, C102 1.41, C98 1.45, W83 2.40", "O121": "H123 0.97, W79 2.16, W70 2.42", "H122": "S97 1.53"}, "bader_charges_e": {"W66": 0.33, "W67": 0.17, "W74": 0.12, "W77": 0.19, "W78": 0.23, "W83": 0.27, "S97": -0.34, "C98": -0.32, "C99": -0.16, "C100": -0.22, "C101": -0.31, "C102": -0.18, "C103": -0.15, "O121": -1.21, "H122": 0.37}, "work_function_eV": 3.43, "dipole_e_Å": 1.33, "other_bonds_since_the_reactants": "W70–O121 and W79–O121 formed"}, {"state": "the path's end", "is": "a minimum", "energy_eV": 0.48, "lengths_Å": {"H122–S97": 1.38, "O121–H122": 2.49, "O121–W74": 3.15, "S97–W74": 2.53, "S97–W77": 3.38, "S97–W78": 2.87, "C98–W78": 2.24, "C99–W66": 2.7, "C99–W78": 2.56, "C100–W66": 2.21, "C101–W66": 2.58, "C101–W67": 2.45, "C101–W83": 2.62, "C102–W83": 2.22, "C103–W78": 2.93, "C103–W83": 2.4}, "bonded_neighbours_Å": {"W66": "C100 2.21, C101 2.58, 10 W at 2.72 to 3.23", "W67": "C101 2.45, 10 W at 2.66 to 3.17", "W74": "S97 2.53, 10 W at 2.66 to 3.24", "W77": "S109 2.48, 10 W at 2.66 to 3.14", "W78": "C98 2.24, C99 2.56, 10 W at 2.68 to 3.25, S97 2.87", "W83": "C102 2.22, C103 2.40, C101 2.62, 10 W at 2.66 to 3.23", "S97": "H122 1.38, C98 1.80, W74 2.53, W78 2.87", "C98": "C99 1.43, C103 1.46, S97 1.80, W78 2.24", "C99": "H104 1.08, C98 1.43, C100 1.44, W78 2.56", "C100": "H105 1.08, C99 1.44, C101 1.47, W66 2.21", "C101": "H106 1.11, C102 1.47, C100 1.47, W67 2.45, W66 2.58, W83 2.62", "C102": "H107 1.08, C103 1.43, C101 1.47, W83 2.22", "C103": "H108 1.08, C102 1.43, C98 1.46, W83 2.40", "O121": "H123 0.97, W79 2.11, W70 2.21", "H122": "S97 1.38"}, "bader_charges_e": {"W66": 0.33, "W67": 0.16, "W74": 0.18, "W77": 0.19, "W78": 0.24, "W83": 0.31, "S97": -0.05, "C98": -0.33, "C99": -0.13, "C100": -0.22, "C101": -0.31, "C102": -0.2, "C103": -0.2, "O121": -1.22, "H122": -0.03}, "work_function_eV": 3.47, "dipole_e_Å": 1.3, "other_bonds_since_the_reactants": "W70–O121 and W79–O121 formed"}, {"state": "the surface after the step", "is": "a minimum", "lengths_Å": {"O121–W74": 2.23}, "bonded_neighbours_Å": {"W66": "10 W at 2.67 to 3.17", "W67": "10 W at 2.65 to 3.16", "W74": "O121 2.23, 10 W at 2.68 to 3.19", "W77": "S109 2.50, 10 W at 2.69 to 3.18", "W78": "10 W at 2.66 to 3.17", "W83": "10 W at 2.65 to 3.16", "O121": "H123 0.97, W79 2.10, W74 2.23, W70 2.33"}, "bader_charges_e": {"W66": -0.06, "W67": -0.03, "W74": 0.19, "W77": 0.16, "W78": -0.09, "W83": -0.08, "O121": -1.27}, "work_function_eV": 3.67, "dipole_e_Å": 1.13, "other_bonds_since_the_reactants": "W70–O121 and W79–O121 formed"}, {"state": "the leaving gas", "is": "a molecule of C₆H₆S", "lengths_Å": {"H122–S97": 1.34}, "bonded_neighbours_Å": {"S97": "H122 1.34, C98 1.76", "C98": "C99 1.39, C103 1.40, S97 1.76", "C99": "H104 1.08, C100 1.39, C98 1.39", "C100": "H105 1.08, C99 1.39, C101 1.39", "C101": "H106 1.08, C100 1.39, C102 1.39", "C102": "H107 1.08, C103 1.39, C101 1.39", "C103": "H108 1.08, C102 1.39, C98 1.40", "H122": "S97 1.34"}, "bader_charges_e": {"S97": 0.1, "C98": -0.15, "C99": 0.01, "C100": -0.01, "C101": -0.01, "C102": 0.0, "C103": 0.0, "H122": -0.04}, "homo_lumo_gap_eV": {"r²SCAN+rVV10": 4.36}}, {"state": "the settled product", "bonded_neighbours_Å": {"W66": "10 W at 2.68 to 3.15", "W67": "10 W at 2.64 to 3.16", "W74": "O121 2.14, 10 W at 2.69 to 3.20", "W77": "S109 2.50, 10 W at 2.70 to 3.17", "W78": "10 W at 2.62 to 3.19", "W83": "10 W at 2.68 to 3.15", "O121": "H123 0.97, W74 2.14, W79 2.18"}, "bader_charges_e": {"W66": -0.06, "W67": -0.02, "W74": 0.31, "W77": 0.14, "W78": -0.1, "W83": -0.08, "O121": -1.23}, "work_function_eV": 3.81, "dipole_e_Å": 1.01}], "vibrations_at_its_top": {"method": "r²SCAN+rVV10, harmonic, with imaginary wavenumbers written as negative", "moving_atoms": "C6H7OS", "zero_point_energy_less_the_reactants_eV": -0.05, "wavenumbers_per_cm": [3672, 3185, 3173, 3150, 3135, 2877, 1431, 1383, 1367, 1320, 1307, 1254, 1185, 1115, 1099, 1077, 1022, 985, 952, 915, 877, 826, 802, 772, 737, 711, 668, 616, 606, 574, 511, 503, 440, 414, 378, 315, 287, 282, 247, 235, 213, 115, 108, 89, -746]}, "positions_Å": {"the saddle": "W66 -0.59 8.20 12.76; W67 -0.79 10.95 12.61; W70 -8.26 7.63 12.70; W74 -5.53 5.92 12.62; W77 -2.85 4.37 12.63; W78 -3.07 7.06 12.73; W79 -5.82 8.79 12.63; W83 -3.38 9.88 12.73; S97 -4.50 6.42 14.98; C98 -3.27 7.73 14.86; C99 -1.87 7.41 14.94; C100 -0.89 8.47 14.93; C101 -1.42 9.81 14.61; C102 -2.81 10.15 14.94; C103 -3.75 9.10 14.97; H104 -1.59 6.43 15.31; H105 -0.02 8.38 15.57; H106 -0.72 10.64 14.83; H107 -3.03 11.11 15.37; H108 -4.71 9.28 15.43; O121 -6.71 8.14 14.50; H122 -5.72 7.36 15.00; H123 -6.98 8.94 14.98", "the surface after the step": "W66 -0.57 8.21 12.62; W67 -0.81 10.92 12.62; W70 -8.32 7.64 12.70; W74 -5.59 5.98 12.68; W77 -2.90 4.42 12.68; W78 -3.06 7.11 12.63; W79 -5.75 8.78 12.62; W83 -3.30 9.81 12.64; O121 -6.46 7.46 14.09; H123 -6.25 7.65 15.02"}}], "notes_on_the_results": {"doubts": ["The layer is crowded, in that its weakest molecule gains 0.3 eV less than a lone one in r²SCAN+rVV10. Any one molecule's loss can relieve that, so a fast loss may only thin the layer."]}, "run_times": ["r²SCAN+rVV10 relaxation, with the learned potential PET-MAD choosing the steps, 6 runs (110 to 123 atoms): 176 to 772 s each on 16 vCPUs (AMD EPYC, Intel Xeon).", "r²SCAN+rVV10 single point, with a search for lower electronic states, 9 runs (110 to 123 atoms): 797 to 3,154 s each on 16 vCPUs (AMD EPYC, Intel Xeon).", "r²SCAN+rVV10 relaxation of a molecule in the DFT code, with the learned potential PET-MAD choosing the steps, 2 runs (3 to 13 atoms): 14 to 31 s each on 8 vCPUs (AMD EPYC).", "r²SCAN+rVV10 single point of a molecule in the DFT code, with a search for lower electronic states, 2 runs (3 to 13 atoms): 15 to 38 s each on 8 vCPUs (AMD EPYC).", "search for the step's paths with the learned potential PET-MAD and D3(BJ) (123 atoms): 2,540 s on 32 vCPUs (AMD EPYC).", "r²SCAN+rVV10 search for saddles and their ends in the DFT code, with the learned potential PET-MAD choosing the steps (123 atoms): 2,432 s on 16 vCPUs (AMD EPYC).", "anneals by molecular dynamics, and relaxations with a learned potential, and not DFT (110 atoms): 40 s on one shared H100.", "rev-vdW-DF2 single point, with a search for lower electronic states, 2 runs (110 to 120 atoms): 371 to 852 s each on 16 vCPUs (AMD EPYC).", "optB88-vdW single point, with a search for lower electronic states, 2 runs (110 to 120 atoms): 353 to 410 s each on 16 vCPUs (AMD EPYC, Intel Xeon).", "RPBE single point, with a search for lower electronic states, 2 runs (110 to 120 atoms): 341 to 793 s each on 16 vCPUs (AMD EPYC, Intel Xeon).", "rev-vdW-DF2 single point of a molecule in the DFT code, with a search for lower electronic states, 2 runs (3 to 13 atoms): 9 to 32 s each on 8 vCPUs (AMD EPYC).", "optB88-vdW single point of a molecule in the DFT code, with a search for lower electronic states, 2 runs (3 to 13 atoms): 16 to 30 s each on 8 vCPUs (AMD EPYC).", "RPBE single point of a molecule in the DFT code, with a search for lower electronic states, 2 runs (3 to 13 atoms): 6 to 31 s each on 8 vCPUs (AMD EPYC, Intel Xeon).", "rev-vdW-DF2 single points on 4 structures in the DFT code, with a search for lower electronic states (123 atoms): 2,566 s on 16 vCPUs (Intel Xeon).", "optB88-vdW single points on 4 structures in the DFT code, with a search for lower electronic states (123 atoms): 4,271 s on 16 vCPUs (Intel Xeon).", "RPBE single points on 4 structures in the DFT code, with a search for lower electronic states (123 atoms): 3,099 s on 16 vCPUs (Intel Xeon).", "r²SCAN+rVV10 force constants by finite differences in the DFT code, 8 runs (110 to 123 atoms): 620 to 4,867 s each on 16 vCPUs (AMD EPYC, Intel Xeon).", "r²SCAN+rVV10 force constants by finite differences in the DFT code, 2 runs (3 to 13 atoms): 57 to 354 s each on 8 vCPUs (AMD EPYC)."]}